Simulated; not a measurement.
{"formula": "Rb2CuBr3", "space_group": "Pnma", "property": "phonon spectrum", "method": {"name": "harmonic phonons by finite displacements in r²SCAN+rVV10", "program": "The DFT code for the forces and phonopy 4.13 for the interpolation, with our own scripts for the force constants and sums", "known_error": "In our tests of r²SCAN on insulators without moments, the highest optical frequency at Γ, without any longitudinal shift, was typically 1.3% from the measured one (91 crystals) and the entropy at 298 K 1.2% (62), with nine in ten within about 6 and 4%, but one soft polar mode was 30% too low."}, "notes": ["The force constants are from frozen waves at 8 distinct wavevectors, on a superlattice that is at least 8 Å across.", "The LO–TO splitting is from Born charges and ε∞ found by perturbation theory with r²SCAN.", "The optical frequencies at Γ are without the shift of the longitudinal modes.", "On a superlattice under 10 Å across the displacements may be off by 5% or more, since it has few of the long waves on which they rest.", "The sums over the modes are given whether or not the crystal survives to each temperature, and leave out anharmonicity and thermal expansion.", "An instability between the calculated wavevectors could be missed, as could a weak one to a uniform strain.", "The Debye temperature is that of a Debye spectrum with the same mean frequency, and can lie far from the usual one, which rests on the sound waves.", "The dispersion's lines are in the reciprocal axes of the conventional cell, and run from Γ up to the wave that doubles the primitive cell. A point with * is interpolated, which is least sure for the lowest branches, and can make a real mode imaginary. At ζ = 0 the longitudinal modes have their shift for that direction. On a superlattice under 10 Å across, a low mode with * can be off by half or more, as one was in our test of HfVGe.", "Wavevectors q are in the reciprocal axes of the conventional cell.", "The remaining notes are on the crystal's structure and ground state.", "r²SCAN+rVV10 puts Cu's and Ag's filled d levels too high, so such a compound's gap is typically 1 to 2 eV too narrow, and can close."], "values": {"has_imaginary_modes": false, "highest_frequency_cm-1": 171, "optical_frequencies_at_gamma_cm-1": [27, 29, 32, 38, 40, 40, 40, 41, 42, 43, 44, 47, 50, 53, 54, 54, 58, 58, 58, 61, 61, 68, 69, 70, 72, 72, 73, 74, 74, 75, 80, 84, 84, 87, 88, 90, 90, 91, 91, 91, 93, 94, 94, 96, 103, 104, 104, 108, 109, 111, 112, 113, 116, 118, 119, 120, 122, 122, 123, 124, 126, 151, 152, 155, 155, 160, 162, 164, 166], "highest_longitudinal_frequency_at_gamma_cm-1": 171, "frequencies_at_zone_boundary_cm-1": {"q = (1/2, 0, 0)": [18, 18, 21, 21, 32, 32, 33, 33, 40, 40, 43, 43, 44, 44, 45, 45, 49, 49, 60, 60, 61, 61, 63, 63, 63, 63, 69, 69, 75, 75, 77, 77, 80, 80, 83, 83, 83, 83, 89, 89, 92, 92, 92, 92, 93, 93, 100, 100, 103, 103, 112, 112, 114, 114, 116, 116, 120, 120, 122, 122, 124, 124, 125, 125, 153, 153, 154, 154, 161, 161, 169, 169], "q = (0, 0, 1/2)": [18, 18, 21, 21, 34, 34, 34, 34, 39, 39, 41, 41, 45, 45, 45, 45, 51, 51, 57, 57, 57, 57, 58, 58, 69, 69, 71, 71, 74, 74, 77, 77, 80, 80, 87, 87, 87, 87, 89, 89, 90, 90, 92, 92, 93, 93, 100, 100, 104, 104, 108, 108, 112, 112, 118, 118, 118, 118, 123, 123, 123, 123, 129, 129, 152, 152, 157, 157, 161, 161, 165, 165], "q = (1/2, 0, 1/2)": [24, 24, 25, 25, 26, 26, 27, 27, 44, 44, 44, 44, 44, 44, 46, 46, 52, 52, 55, 55, 62, 62, 62, 62, 63, 63, 65, 65, 71, 71, 78, 78, 82, 82, 82, 82, 86, 86, 90, 90, 92, 92, 92, 92, 96, 96, 98, 98, 107, 107, 108, 108, 114, 114, 116, 116, 122, 122, 123, 123, 123, 123, 124, 124, 154, 154, 154, 154, 163, 163, 167, 167], "q = (0, 1/2, 1/2)": [39, 39, 42, 42, 45, 45, 46, 46, 52, 52, 54, 54, 54, 54, 56, 56, 56, 56, 63, 63, 66, 66, 70, 70, 72, 72, 74, 74, 78, 78, 79, 79, 80, 80, 85, 85, 87, 87, 94, 94, 96, 96, 98, 98, 100, 100, 101, 101, 103, 103, 105, 105, 109, 109, 113, 113, 125, 125, 127, 127, 128, 128, 131, 131, 150, 150, 151, 151, 158, 158, 158, 158], "q = (0, 1/2, 0)": [40, 40, 40, 40, 45, 45, 47, 47, 50, 50, 51, 51, 54, 54, 56, 56, 61, 61, 63, 63, 65, 65, 70, 70, 72, 72, 74, 74, 79, 79, 80, 80, 82, 82, 84, 84, 86, 86, 89, 89, 95, 95, 99, 99, 100, 100, 102, 102, 103, 103, 105, 105, 109, 109, 113, 113, 125, 125, 127, 127, 128, 128, 131, 131, 150, 150, 151, 151, 158, 158, 158, 158], "q = (1/2, 1/2, 0)": [40, 40, 40, 40, 45, 45, 45, 45, 53, 53, 53, 53, 56, 56, 56, 56, 61, 61, 61, 61, 65, 65, 65, 65, 73, 73, 73, 73, 79, 79, 79, 79, 82, 82, 82, 82, 90, 90, 90, 90, 96, 96, 96, 96, 102, 102, 102, 102, 106, 106, 106, 106, 110, 110, 110, 110, 126, 126, 126, 126, 129, 129, 129, 129, 150, 150, 150, 150, 158, 158, 158, 158], "q = (1/2, 1/2, 1/2)": [42, 42, 42, 42, 46, 46, 46, 46, 48, 48, 48, 48, 58, 58, 58, 58, 61, 61, 61, 61, 67, 67, 67, 67, 72, 72, 72, 72, 76, 76, 76, 76, 84, 84, 84, 84, 90, 90, 90, 90, 96, 96, 96, 96, 101, 101, 101, 101, 106, 106, 106, 106, 110, 110, 110, 110, 126, 126, 126, 126, 129, 129, 129, 129, 150, 150, 150, 150, 158, 158, 158, 158]}, "dispersion_cm-1": {"(ζ, 0, 0)": {"ζ = 0": [0, 0, 0, 27, 29, 32, 38, 40, 40, 40, 41, 42, 43, 44, 47, 50, 53, 54, 54, 58, 58, 58, 61, 61, 68, 69, 70, 72, 72, 73, 74, 75, 75, 82, 84, 84, 87, 88, 89, 90, 91, 91, 91, 93, 94, 94, 96, 103, 104, 104, 108, 109, 111, 112, 116, 118, 119, 120, 122, 122, 123, 124, 126, 129, 152, 154, 155, 155, 160, 164, 166, 171], "ζ = 1/4*": [9, 11, 18, 25, 28, 29, 36, 36, 39, 41, 42, 43, 43, 45, 46, 48, 50, 53, 56, 57, 59, 60, 62, 63, 66, 68, 69, 70, 74, 74, 76, 77, 78, 79, 80, 83, 87, 88, 89, 90, 91, 91, 92, 92, 94, 94, 96, 101, 103, 106, 109, 111, 112, 113, 115, 117, 119, 120, 122, 122, 123, 124, 125, 128, 153, 153, 154, 156, 160, 163, 167, 171], "ζ = 1/2": [18, 18, 21, 21, 32, 32, 33, 33, 40, 40, 43, 43, 44, 44, 45, 45, 49, 49, 60, 60, 61, 61, 63, 63, 63, 63, 69, 69, 75, 75, 77, 77, 80, 80, 83, 83, 83, 83, 89, 89, 92, 92, 92, 92, 93, 93, 100, 100, 103, 103, 112, 112, 114, 114, 116, 116, 120, 120, 122, 122, 124, 124, 125, 125, 153, 153, 154, 154, 161, 161, 169, 169]}, "(0, ζ, 0)": {"ζ = 0": [0, 0, 0, 27, 29, 32, 38, 40, 40, 40, 41, 42, 43, 44, 47, 50, 53, 54, 54, 58, 58, 58, 61, 61, 68, 69, 69, 72, 72, 73, 74, 75, 75, 80, 84, 84, 87, 88, 89, 90, 91, 91, 91, 93, 94, 96, 103, 104, 104, 108, 109, 110, 111, 112, 113, 116, 118, 119, 120, 122, 123, 124, 126, 142, 151, 152, 155, 155, 160, 162, 164, 166], "ζ = 1/4*": [26, 31, 32, 34, 37, 40, 40, 44, 47, 49, 49, 52, 54, 54, 55, 56, 56, 57, 60, 60, 63, 63, 65, 68, 70, 71, 71, 73, 73, 75, 75, 78, 78, 79, 83, 84, 88, 89, 92, 94, 94, 95, 96, 98, 98, 99, 99, 100, 102, 104, 104, 105, 110, 111, 111, 112, 116, 116, 121, 121, 129, 131, 131, 139, 150, 150, 152, 152, 158, 159, 161, 161], "ζ = 1/2": [40, 40, 40, 40, 45, 45, 47, 47, 50, 50, 51, 51, 54, 54, 56, 56, 61, 61, 63, 63, 65, 65, 70, 70, 72, 72, 74, 74, 79, 79, 80, 80, 82, 82, 84, 84, 86, 86, 89, 89, 95, 95, 99, 99, 100, 100, 102, 102, 103, 103, 105, 105, 109, 109, 113, 113, 125, 125, 127, 127, 128, 128, 131, 131, 150, 150, 151, 151, 158, 158, 158, 158]}, "(0, 0, ζ)": {"ζ = 0": [0, 0, 0, 27, 29, 32, 38, 40, 40, 40, 41, 42, 43, 44, 47, 50, 53, 54, 54, 58, 58, 58, 61, 61, 69, 69, 69, 72, 72, 73, 74, 75, 75, 80, 84, 85, 87, 88, 89, 90, 91, 91, 93, 94, 94, 94, 96, 103, 104, 105, 108, 111, 112, 113, 116, 118, 119, 119, 122, 122, 123, 124, 126, 132, 151, 152, 155, 159, 161, 162, 164, 166], "ζ = 1/4*": [9, 10, 17, 24, 30, 30, 34, 38, 41, 41, 41, 44, 44, 46, 46, 49, 49, 53, 55, 55, 57, 58, 60, 60, 68, 69, 70, 72, 73, 74, 74, 77, 77, 83, 83, 85, 87, 88, 89, 90, 90, 90, 92, 93, 94, 94, 97, 101, 104, 106, 106, 111, 112, 112, 116, 118, 119, 119, 122, 123, 123, 124, 127, 131, 151, 152, 155, 158, 161, 161, 164, 165], "ζ = 1/2": [18, 18, 21, 21, 34, 34, 34, 34, 39, 39, 41, 41, 45, 45, 45, 45, 51, 51, 57, 57, 57, 57, 58, 58, 69, 69, 71, 71, 74, 74, 77, 77, 80, 80, 87, 87, 87, 87, 89, 89, 90, 90, 92, 92, 93, 93, 100, 100, 104, 104, 108, 108, 112, 112, 118, 118, 118, 118, 123, 123, 123, 123, 129, 129, 152, 152, 157, 157, 161, 161, 165, 165]}}, "density_of_states": {"bin_width_cm-1": 10, "percent_of_modes": [0, 1, 2, 5, 9, 10, 10, 9, 9, 10, 10, 7, 5, 3, 1, 8, 3, 0]}, "mean_frequency_cm-1": 88, "mean_frequency_by_element_cm-1": {"Rb": 77, "Cu": 92, "Br": 94}, "debye_temperature_of_the_mean_frequency_K": 169, "widest_gap_cm-1": 8, "branch_groups": [{"branches": 64, "range_cm-1": [0, 142], "kinetic_energy_percent": {"Br": 48, "Rb": 37, "Cu": 15}}, {"branches": 8, "range_cm-1": [150, 171], "kinetic_energy_percent": {"Br": 68, "Cu": 30}}], "zero_point_energy_meV_per_atom": 16.4, "vibrational_free_energy_meV_per_atom": {"50 K": 14, "100 K": 6, "200 K": -28, "298 K": -73, "600 K": -256, "1000 K": -559}, "vibrational_entropy_J_per_K_mol_atoms": {"50 K": 10.3, "100 K": 23.3, "200 K": 39.2, "298 K": 48.9, "600 K": 66.2, "1000 K": 78.9}, "isochoric_heat_capacity_J_per_K_mol_atoms": {"50 K": 15.2, "100 K": 21.5, "200 K": 24.0, "298 K": 24.5, "600 K": 24.8, "1000 K": 24.9}, "isochoric_specific_heat_at_298_K_J_per_g_K": 0.31, "mean_on_site_force_constant_N_per_m": {"Rb": 33, "Cu": 39, "Br": 49}, "rms_displacement_along_one_axis_at_298_K_Å": {"Rb": 0.158, "Cu": 0.176, "Br": 0.15}, "rms_displacement_along_one_axis_at_0_K_Å": {"Rb": 0.055, "Cu": 0.061, "Br": 0.053}, "rms_displacement_by_axis_at_298_K_Å": {"Rb": {"a": 0.155, "b": 0.161, "c": 0.158}, "Cu": {"a": 0.166, "b": 0.187, "c": 0.173}, "Br": {"a": 0.145, "b": 0.157, "c": 0.148}}}, "structure": {"cell": {"a": 12.979, "b": 4.334, "c": 13.535}, "sites": [["Rb", "4c", 0.0147, 0.25, 0.1749], ["Rb", "4c", 0.1745, 0.25, 0.5249], ["Cu", "4c", 0.2563, 0.25, 0.8103], ["Br", "4c", 0.1368, 0.25, 0.9502], ["Br", "4c", 0.2748, 0.25, 0.2203], ["Br", "4c", 0.4373, 0.25, 0.8625]], "relaxed_in": "r²SCAN+rVV10", "starting_structure": "a calculated one from the Materials Project"}, "ground_state": {"method": "r²SCAN+rVV10", "program": "dft", "energy_above_hull_meV_per_atom": 0, "magnetic_order": "none"}, "notes_on_the_results": {"notes": ["The zone's boundary is listed only where a wave doubles the cell. The softest mode there has 49% of its kinetic energy on Br, 33% on Rb and 17% on Cu, and moves the atoms mostly along b."]}, "run_times": {"this_property": ["r²SCAN+rVV10 single point, 99 runs: from 16 s (24 atoms, 32 k-points) to 55 s (48 atoms, 16 k-points) on 16 vCPUs (AMD EPYC), summing to 55 min.", "r²SCAN DFPT permittivity and Born charges with their ground state (24 atoms, 24 k-points, further k-points of its own for the field's response): 46 s on 16 vCPUs (AMD EPYC).", "phonopy, phonon spectrum and thermal properties from given force constants (24 atoms): 4 s on 4 vCPUs (AMD EPYC).", "phonopy, phonon density of states from given force constants (24 atoms): 2 s on 4 vCPUs (AMD EPYC).", "phonopy, phonon dispersion from given force constants (24 atoms): 1 s on 4 vCPUs (AMD EPYC).", "Together these used 15 vCPU-hours."]}}